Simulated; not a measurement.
{"formula": "MgInGaS4", "space_group": "I-4", "property": "spin–orbit splittings at the band edges", "method": {"name": "r²SCAN with spin–orbit coupling", "program": "dft", "known_error": "In our tests on 11 semiconductors with no atom heavier than tellurium, r²SCAN's split-off energies were typically 5% under the measured ones (in Carrier and Wei, arXiv:cond-mat/0403409), while its gaps are usually too narrow, and its spin splittings have had only one test against measurement (Sakano et al., arXiv:1205.3005)."}, "notes": ["The bands, and so the gap, were made self-consistent with spin–orbit coupling, with no atom moved.", "The remaining notes are on the crystal's structure and ground state.", "The gap in r²SCAN is typically 20 to 30% too narrow, by our tests."], "values": {"r²SCAN_gap_without_the_coupling_eV": 2.79, "r²SCAN_gap_with_the_coupling_eV": 2.76, "valence_top_at": "Γ", "conduction_bottom_at": "Γ", "valence_split_off_energy_eV": 0.073, "valence_spin_splitting_meV": 0, "valence_spin_splitting_coefficient_α_eV_Å": "under 0.05", "conduction_spin_splitting_meV": 0, "conduction_spin_splitting_coefficient_α_eV_Å": "under 0.05"}, "structure": {"cell": {"a": 5.486, "c": 10.979}, "sites": [["Mg", "2a", 0, 0, 0], ["In", "2c", 0, 0.5, 0.25], ["Ga", "2b", 0, 0, 0.5], ["S", "8g", 0.2222, 0.251, 0.6242]], "relaxed_in": "r²SCAN", "starting_structure": "a calculated one, made by putting other elements into a structure from the Materials Project or the Crystallography Open Database and relaxing it with the learned potential PET-OMat"}, "ground_state": {"method": "r²SCAN", "program": "dft", "energy_above_hull_meV_per_atom": 28, "magnetic_order": "none"}, "notes_on_the_results": {"notes": ["Without the coupling, the valence edge at Γ has three levels within 58 meV. With it, the second pair of levels there lies 28 meV lower than the first, and the third 104 meV lower. That fits one threefold level which the crystal field has split, with a split-off energy of 73 meV, though the levels' orbitals weren't examined.", "Without the coupling, the conduction edge isn't a threefold level that lies clear of the other bands, so it gets no split-off energy.", "Spins at the valence edge: the band's two branches lie within 1 meV of each other. Near Γ they have no splitting that is linear in k, or one with a coefficient under 0.05 eV Å. The fit gives about 0.006, which is too small to be resolved here.", "Spins at the conduction edge: the band's two branches lie within 1 meV of each other. Near Γ they have no splitting that is linear in k, or one with a coefficient under 0.05 eV Å. The fit gives about 0.007, which is too small to be resolved here."]}, "run_times": {"this_property": ["r²SCAN+SOC single point with band energies (7 atoms, 75 k-points, with a search for the band edges over many further k-points): 19 s on 16 vCPUs (AMD EPYC)."]}}